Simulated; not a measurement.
{"material": "Pb(111) on TiSi(110) (FeB structure)", "family": "metal films on silicides and a germanide", "design": {"metal": "Pb(111)", "substrate": "TiSi(110)"}, "interface": "Pb(111) on TiSi(110) (FeB structure)", "metal_structure": "fcc", "model": "A clean film on a clean face, at 0 K. It is strained to a common cell with at least six of its atoms to a layer, and never to a smaller one or a multiple of that, even where the two lattices match, so it usually meets the face at many different sites. The work of adhesion is the work to part them, or twice the metal's surface energy if that is less. The contact angle follows from it by the Young–Dupré equation.", "method": "r²SCAN+rVV10 with PAW at 450 eV, in the DFT code. The learned potential PET-MAD searched for the face's reconstruction and the film's placing, and DFT relaxed the lowest that it found, with the ceramic's lower half held and the film's outer layers rigid. There is no dipole correction. Each material's crystal and surface energy, and an insulator's band edges, were calculated once beforehand, and aren't among this design's timed runs.", "check_against_measurements": {"summary": "No measurement of wetting was found for these crystals, so the values are unchecked. On insulating oxides and halides, the same method's changes were 0.73 J/m² off, against 0.84 for predicting none.", "properties": {}}, "work_of_adhesion_J_per_m2": 0.93, "work_to_part_J_per_m2": 1.22, "work_to_part_before_sides_relax_J_per_m2": 1.64, "work_to_part_by_PET_MAD_J_per_m2": 1.07, "given_back_as_sides_relax_J_per_m2": {"film": 0.35, "ceramic": 0.07}, "contact_angle_degrees": 0, "metal_surface_energy_J_per_m2": 0.47, "ceramic_surface_energy_mean_of_both_faces_J_per_m2": 2.13, "first_layer_above_highest_ceramic_atom_angstrom": 2.11, "first_layer_to_nearest_ceramic_atom": {"Pb–Ti": {"least_angstrom": 2.87, "mean_angstrom": 3.08, "film_atoms": 11, "film_atoms_near_the_least": 8, "near_means_within_angstrom": 0.35}, "Pb–Si": {"least_angstrom": 2.83, "mean_angstrom": 3.1, "film_atoms": 11, "film_atoms_near_the_least": 9, "near_means_within_angstrom": 0.35}}, "in_the_top_angstrom_of_a_cell_of_the_bare_face": "2 Ti and 2 Si", "area_angstrom2": 111.1, "film_principal_strains": [-0.0156, -0.0343], "angle_as_laid_between_film_shortest_in_plane_bond_and_face_shortest_repeat_degrees": 23.1, "k_mesh": [3, 2, 1], "crystals": ["TiSi is indexed in Pnma, with a = 6.490 Å, b = 3.627 Å, c = 4.982 Å, as DFT relaxed it. It started from the Materials Project's entry mp-7092, which PET-MAD relaxed first."], "structure_relaxed_by_PET_MAD": {"cell_angstrom": [[-7.435, 4.982, 0.0], [-7.435, -9.964, 0.0], [0.0, 0.0, 30.991]], "elements": ["Ti", "Ti", "Ti", "Si", "Si", "Si", "Si", "Si", "Si", "Ti", "Ti", "Ti", "Ti", "Ti", "Ti", "Si", "Si", "Si", "Si", "Si", "Si", "Ti", "Ti", "Ti", "Ti", "Ti", "Ti", "Si", "Si", "Si", "Si", "Si", "Si", "Ti", "Ti", "Ti", "Ti", "Ti", "Ti", "Si", "Si", "Si", "Si", "Si", "Si", "Ti", "Ti", "Ti", "Ti", "Ti", "Ti", "Si", "Si", "Si", "Si", "Si", "Si", "Ti", "Ti", "Ti", "Ti", "Ti", "Ti", "Si", "Si", "Si", "Si", "Si", "Si", "Ti", "Ti", "Ti", "Pb", "Pb", "Pb", "Pb", "Pb", "Pb", "Pb", "Pb", "Pb", "Pb", "Pb", "Pb", "Pb", "Pb", "Pb", "Pb", "Pb", "Pb", "Pb", "Pb", "Pb", "Pb", "Pb", "Pb", "Pb", "Pb", "Pb", "Pb", "Pb", "Pb", "Pb", "Pb", "Pb", "Pb", "Pb", "Pb", "Pb", "Pb", "Pb", "Pb", "Pb", "Pb", "Pb", "Pb"], "positions_angstrom": [[-11.619, -4.445, 5.5], [-4.183, 0.537, 5.5], [-4.183, -4.445, 5.5], [-10.778, -1.948, 5.557], [-10.778, -6.93, 5.557], [-3.343, -1.948, 5.557], [-14.07, -4.239, 5.789], [-6.635, 0.743, 5.789], [-6.635, -4.239, 5.789], [-5.826, -6.839, 6.436], [-5.826, 3.125, 6.436], [-5.826, -1.857, 6.436], [-8.749, -3.104, 6.877], [-8.749, -8.086, 6.877], [-8.749, 1.878, 6.877], [-8.023, -0.672, 7.066], [-8.023, -5.654, 7.066], [-0.588, -0.672, 7.066], [-11.188, -3.157, 7.554], [-3.753, 1.825, 7.554], [-3.753, -3.157, 7.554], [-10.446, -0.61, 7.901], [-10.446, -5.592, 7.901], [-3.01, -0.61, 7.901], [-13.323, -4.337, 8.375], [-5.887, 0.645, 8.375], [-5.887, -4.337, 8.375], [-5.128, -6.729, 8.849], [-5.128, 3.234, 8.849], [-5.128, -1.748, 8.849], [-8.335, -4.26, 9.093], [-8.335, -9.242, 9.093], [-8.335, 0.722, 9.093], [-7.588, -1.851, 9.51], [-7.588, -6.833, 9.51], [-7.588, 3.131, 9.51], [-10.45, -3.117, 10.016], [-3.011, 1.86, 10.022], [-3.017, -3.118, 10.019], [-9.727, -0.682, 10.378], [-9.725, -5.662, 10.381], [-2.283, -0.688, 10.394], [-12.908, -3.228, 10.68], [-5.469, 1.746, 10.681], [-5.489, -3.229, 10.664], [-4.717, -5.621, 11.113], [-12.148, -5.623, 11.12], [-4.712, -0.647, 11.142], [-7.612, -4.357, 11.577], [-7.597, -9.34, 11.577], [-7.613, 0.62, 11.565], [-6.847, -6.778, 11.98], [-6.835, 3.178, 11.981], [-6.866, -1.799, 11.98], [-10.018, -4.282, 12.398], [-2.56, 0.682, 12.409], [-10.03, 0.694, 12.398], [-9.34, -1.839, 12.58], [-9.305, -6.84, 12.562], [-1.845, -1.873, 12.597], [-12.207, -3.116, 13.14], [-4.744, 1.835, 13.143], [-4.803, -3.134, 13.086], [-11.484, -0.675, 13.672], [-11.427, -5.696, 13.665], [-3.928, -0.762, 13.706], [-7.29, -8.126, 13.924], [-7.256, 1.795, 13.891], [-7.404, -3.138, 13.91], [-6.508, -5.564, 14.158], [-13.892, -5.602, 14.156], [-6.398, -0.651, 14.152], [-9.3, 2.792, 15.616], [-12.697, 1.987, 16.111], [-12.933, -1.555, 16.716], [-7.69, 5.557, 16.723], [-14.625, 4.726, 16.941], [-15.554, 0.562, 16.829], [-16.905, -1.96, 15.529], [-11.3, 5.364, 16.415], [-9.603, -1.784, 15.575], [-19.046, 0.557, 16.396], [-13.346, 7.725, 16.617], [-7.351, 2.99, 19.67], [-10.674, 2.538, 18.793], [-12.029, -0.54, 19.584], [-13.359, -3.784, 19.6], [-12.668, 5.181, 19.731], [-14.05, 2.119, 19.57], [-15.44, -1.129, 19.67], [-9.356, 5.665, 19.608], [-16.176, 4.887, 19.679], [-17.451, 1.663, 19.726], [-18.818, -1.54, 19.4], [-5.908, 4.2, 22.631], [-9.288, 3.747, 22.631], [-10.64, 0.577, 22.631], [-11.992, -2.594, 22.631], [-11.316, 6.464, 22.631], [-12.668, 3.294, 22.631], [-14.02, 0.124, 22.631], [-15.372, -3.046, 22.631], [-14.696, 6.011, 22.631], [-16.048, 2.841, 22.631], [-17.4, -0.329, 22.631], [-9.063, 1.784, 25.491], [-12.443, 1.332, 25.491], [-13.794, -1.839, 25.491], [-7.711, 4.955, 25.491], [-14.47, 4.049, 25.491], [-15.822, 0.879, 25.491], [-17.174, -2.292, 25.491], [-11.091, 4.502, 25.491], [-10.415, -1.386, 25.491], [-19.202, 0.426, 25.491], [-13.119, 7.219, 25.491]]}, "structure_relaxed_by_DFT": {"cell_angstrom": [[-7.435, 4.982, 0.0], [-7.435, -9.964, 0.0], [0.0, 0.0, 30.991]], "elements": ["Ti", "Ti", "Ti", "Si", "Si", "Si", "Si", "Si", "Si", "Ti", "Ti", "Ti", "Ti", "Ti", "Ti", "Si", "Si", "Si", "Si", "Si", "Si", "Ti", "Ti", "Ti", "Ti", "Ti", "Ti", "Si", "Si", "Si", "Si", "Si", "Si", "Ti", "Ti", "Ti", "Ti", "Ti", "Ti", "Si", "Si", "Si", "Si", "Si", "Si", "Ti", "Ti", "Ti", "Ti", "Ti", "Ti", "Si", "Si", "Si", "Si", "Si", "Si", "Ti", "Ti", "Ti", "Ti", "Ti", "Ti", "Si", "Si", "Si", "Si", "Si", "Si", "Ti", "Ti", "Ti", "Pb", "Pb", "Pb", "Pb", "Pb", "Pb", "Pb", "Pb", "Pb", "Pb", "Pb", "Pb", "Pb", "Pb", "Pb", "Pb", "Pb", "Pb", "Pb", "Pb", "Pb", "Pb", "Pb", "Pb", "Pb", "Pb", "Pb", "Pb", "Pb", "Pb", "Pb", "Pb", "Pb", "Pb", "Pb", "Pb", "Pb", "Pb", "Pb", "Pb", "Pb", "Pb", "Pb", "Pb"], "positions_angstrom": [[-11.619, -4.445, 5.5], [-4.183, 0.537, 5.5], [-4.183, -4.445, 5.5], [-10.778, -1.948, 5.557], [-10.778, -6.93, 5.557], [-3.343, -1.948, 5.557], [-14.07, -4.239, 5.789], [-6.635, 0.743, 5.789], [-6.635, -4.239, 5.789], [-5.826, -6.839, 6.436], [-5.826, 3.125, 6.436], [-5.826, -1.857, 6.436], [-8.749, -3.104, 6.877], [-8.749, -8.086, 6.877], [-8.749, 1.878, 6.877], [-8.023, -0.672, 7.066], [-8.023, -5.654, 7.066], [-0.588, -0.672, 7.066], [-11.188, -3.157, 7.554], [-3.753, 1.825, 7.554], [-3.753, -3.157, 7.554], [-10.446, -0.61, 7.901], [-10.446, -5.592, 7.901], [-3.01, -0.61, 7.901], [-13.323, -4.337, 8.375], [-5.887, 0.645, 8.375], [-5.887, -4.337, 8.375], [-5.128, -6.729, 8.849], [-5.128, 3.234, 8.849], [-5.128, -1.748, 8.849], [-8.335, -4.26, 9.093], [-8.335, -9.242, 9.093], [-8.335, 0.722, 9.093], [-7.588, -1.851, 9.51], [-7.588, -6.833, 9.51], [-7.588, 3.131, 9.51], [-10.457, -3.121, 10.013], [-3.013, 1.859, 10.012], [-3.026, -3.122, 10.012], [-9.728, -0.682, 10.384], [-9.725, -5.661, 10.39], [-2.285, -0.687, 10.394], [-12.925, -3.223, 10.676], [-5.488, 1.753, 10.671], [-5.505, -3.221, 10.668], [-4.747, -5.622, 11.102], [-12.175, -5.624, 11.117], [-4.74, -0.643, 11.131], [-7.622, -4.37, 11.586], [-7.605, -9.354, 11.578], [-7.621, 0.607, 11.558], [-6.866, -6.795, 11.976], [-6.862, 3.162, 11.969], [-6.89, -1.81, 11.97], [-10.036, -4.294, 12.407], [-2.582, 0.674, 12.404], [-10.055, 0.685, 12.388], [-9.363, -1.854, 12.574], [-9.322, -6.857, 12.554], [-1.87, -1.887, 12.568], [-12.238, -3.144, 13.141], [-4.78, 1.821, 13.122], [-4.846, -3.142, 13.113], [-11.496, -0.706, 13.629], [-11.425, -5.738, 13.641], [-3.942, -0.771, 13.682], [-7.317, -8.13, 13.914], [-7.292, 1.776, 13.861], [-7.46, -3.128, 13.902], [-6.521, -5.548, 14.141], [-13.9, -5.616, 14.128], [-6.42, -0.659, 14.133], [-9.416, 2.614, 15.54], [-12.746, 1.833, 16.073], [-13.108, -1.667, 16.654], [-7.762, 5.374, 16.628], [-14.56, 4.584, 16.898], [-15.685, 0.607, 16.66], [-16.919, -2.038, 15.547], [-11.288, 5.274, 16.357], [-9.723, -1.725, 15.591], [-19.14, 0.521, 16.308], [-13.328, 7.619, 16.473], [-7.364, 2.96, 19.556], [-10.643, 2.511, 18.704], [-12.005, -0.577, 19.474], [-13.375, -3.778, 19.369], [-12.623, 5.15, 19.576], [-13.991, 2.089, 19.362], [-15.439, -1.124, 19.493], [-9.349, 5.693, 19.523], [-16.176, 4.854, 19.56], [-17.432, 1.622, 19.497], [-18.842, -1.49, 19.297], [-5.847, 4.225, 22.393], [-9.227, 3.772, 22.393], [-10.578, 0.602, 22.393], [-11.93, -2.568, 22.393], [-11.254, 6.49, 22.393], [-12.606, 3.319, 22.393], [-13.958, 0.149, 22.393], [-15.31, -3.021, 22.393], [-14.634, 6.037, 22.393], [-15.986, 2.866, 22.393], [-17.338, -0.304, 22.393], [-9.001, 1.81, 25.253], [-12.381, 1.357, 25.253], [-13.733, -1.813, 25.253], [-7.65, 4.98, 25.253], [-14.409, 4.074, 25.253], [-15.761, 0.904, 25.253], [-17.113, -2.266, 25.253], [-11.029, 4.527, 25.253], [-10.353, -1.36, 25.253], [-19.14, 0.451, 25.253], [-13.057, 7.244, 25.253]]}, "work_of_adhesion_is_capped": "The calculated work to part is larger than the metal's own work of cohesion, so the work of adhesion is the latter. The work to part is the interface's, and a margin of under about 0.1 J/m² doesn't settle which would break first.", "notes_on_the_results": {"warnings": ["In every placing that PET-MAD tried, some atom left its layer, so this interface is not abrupt."]}, "run_times": ["search of a film's placings with PET-MAD (116 atoms): 57 s on 16 vCPUs (AMD EPYC).", "r²SCAN+rVV10 relaxation of a slab, 5 runs (44 to 116 atoms): 54 to 466 s each on 16 vCPUs (AMD EPYC, Intel Xeon)."]}